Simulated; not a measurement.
{"formula": "Li3YBi2Se6", "space_group": "C2/m", "property": "effective masses", "method": {"name": "r²SCAN without spin–orbit coupling or phonons, as the bare bands' conductivity masses, averaged over each edge's carriers at 300 K", "program": "The DFT code and BoltzTraP2 26.3.1", "known_error": "Without spin–orbit coupling, masses in compounds of Tl, Pb, Bi, Po or At can be far off, and in our tests on two lead chalcogenides were about four times the measured ones or more."}, "notes": ["A carrier's mass is the harmonic mean over directions.", "The distance to the next band is the least at one k-point, among the states within 0.1 eV of the edge.", "Spin–orbit coupling on its heavy atoms can change the masses markedly.", "Coordinates of k are in the reciprocal axes of the conventional cell.", "The remaining notes are on the crystal's structure and ground state.", "Without spin–orbit coupling, the gap in r²SCAN of a compound of Pb, Bi or Po can be far wider than the real one, as it is in PbTe and Bi₂Te₃.", "With spin–orbit coupling a gap in r²SCAN is usually too narrow, so it needn't be nearer the real one than the gap without."], "values": {"electron_mass_mₑ": 0.46, "electron_masses_by_direction_mₑ": {"at 3° from the normal to the ab plane": 3.2, "across that direction": 0.32}, "electron_density_of_states_mass_mₑ": 0.92, "effective_density_of_conduction_states_at_300_K_per_cm3": 2.2e+19, "conduction_bottom_at": "near k = (0, 0, 0.25)", "distance_to_the_next_conduction_band_eV": 0.5, "hole_mass_mₑ": 0.41, "hole_masses_by_direction_mₑ": {"at 11° from a": 0.19, "at 11° from the normal to the ab plane": 0.75, "along b": 1.2}, "hole_density_of_states_mass_mₑ": 0.58, "effective_density_of_valence_states_at_300_K_per_cm3": 1.1e+19, "valence_top_at": "zone-boundary point k = (0, 1, 0)", "distance_to_the_next_valence_band_eV": 0.51}, "structure": {"cell": {"a": 7.114, "b": 12.345, "c": 6.974, "beta": 109.79}, "sites": [["Li", "2a", 0, 0, 0], ["Li", "4g", 0, 0.3211, 0], ["Y", "2d", 0, 0.5, 0.5], ["Bi", "4h", 0, 0.1652, 0.5], ["Se", "4i", 0.2579, 0, 0.7581], ["Se", "8j", 0.2492, 0.3366, 0.7582]], "relaxed_in": "r²SCAN", "starting_structure": "a calculated one from the Alexandria database"}, "ground_state": {"method": "r²SCAN", "program": "dft", "energy_above_hull_meV_per_atom": 4, "magnetic_order": "none"}, "run_times": {"this_property": ["r²SCAN single point with band energies, 6 runs (12 atoms, 36 k-points): from 12 s (bands at 64 k-points) to 26 s (bands at 320 k-points) on 16 vCPUs (Intel Xeon), summing to 1.9 min.", "r²SCAN single point with band energies (12 atoms, 36 k-points, bands at 1 k-point): 15 s on 4 vCPUs (Intel Xeon).", "BoltzTraP2, band interpolation and Boltzmann transport (12 atoms, 4 bands, 706 irreducible k-points): 28 s on 4 vCPUs (AMD EPYC).", "Together these used 34 vCPU-minutes."]}}